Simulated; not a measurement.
{"formula": "Y3ZnGa", "space_group": "Cmcm", "property": "orbital make-up of the electronic states", "method": {"name": "r²SCAN, with Löwdin's projections of the states", "program": "our DFT code", "known_error": "In our tests on 61 crystals, our DFT code and VASP agreed within 0.05 eV on a centre and 1 point on a share nine times in ten, but another choice of orbitals often changes a share by 10 to 60% of itself, and typically moves a centre by 0.1 eV, or by 0.3 for an early metal's d and 0.7 for a metal's p."}, "notes": ["Our DFT code projects the states on free atoms' orbitals, made orthogonal by Löwdin's method, and our own script averages over energy, so counts and shares are approximate."], "caution": "The crystal's structure or ground state is in some doubt; see the notes after the results.", "structure": {"cell": {"a": 5.04, "b": 19.464, "c": 5.079}, "sites": [["Y", "4c", 0, 0.0672, 0.25], ["Y", "4c", 0, 0.2497, 0.25], ["Y", "4c", 0, 0.432, 0.25], ["Zn", "4c", 0, 0.8429, 0.25], ["Ga", "4c", 0, 0.6598, 0.25]], "relaxed_in": "r²SCAN", "starting_structure": "a calculated one from the Alexandria database"}, "values": {"filled_shells": null, "shares_at_the_fermi_level_percent": null}, "ground_state": {"method": "r²SCAN", "program": "our DFT code", "energy_above_hull_meV_per_atom": 54, "magnetic_order": "antiferromagnetic"}, "notes_on_the_results": {"notes": ["A run for this analysis departs from the ground state's: a moment differs by 0.29 μB. So one of the two isn't converged, or they are in different states. For that reason its figures, which follow, don't count as the crystal's values. Filled states per atom, of the shells that this analysis covers, with their centre, and in brackets their mean energies around the 10% and the 90% mark: Y 4d, 2.2 electrons at −1.52 eV (−4.79 to −0.22); Zn 3d, 9.9 electrons at −7.33 eV (−7.38 to −7.28); Ga 4s, 1.2 electrons at −6.33 eV (−7.41 to −3.89); Ga 4p, 2.6 electrons at −1.86 eV (−4.20 to −0.53). Energies are from the Fermi level, and states are counted down to −17 eV. A shell may have gaps between its marks, and a little weight in a distant band can pull either one far out. The d shell of Y is wide enough to take in part of its neighbours' states, so its count can be too high.", "A run for this analysis departs from the ground state's: a moment differs by 0.29 μB. So one of the two isn't converged, or they are in different states. For that reason its figures, which follow, don't count as the crystal's values. States at the Fermi level, per eV and per atom of each element: Y 4d 0.785, Zn 3d 0.011, Ga 4s 0.017 and Ga 4p 0.273. So the states there are 76% Y 4d, 1% Ga 4s, 9% Ga 4p and 14% in other orbitals. The d shell of Y is wide enough to take in part of its neighbours' states, so its share can be too high. All the states, of both spins, per eV and atom: 0.619 at the Fermi level. Below it they average 0.822 over 0.3 eV and 0.734 over 1.5 eV, and above it 0.919 and 0.836. Within 1.5 eV of the Fermi level, and averaged over about 0.1 eV, that density is highest (1.48) at +1.45 eV. It is lowest (0.51) at +0.65 eV.", "The remaining notes are on the crystal's structure and ground state.", "Only some starts reach its moments, and DFT often gives such a metal moments that the real one lacks, so this one's may not be real."]}, "run_times": {"this_property": ["Our DFT code, r²SCAN single point with density of states, 4 runs (20 atoms, 637-point k-mesh for the density of states, spin-polarised): from 4.3 min (112 k-points) to 8.1 min (396 k-points) on 16 vCPUs (AMD EPYC), summing to 24 min."]}}